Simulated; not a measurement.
{"formula": "Sr3Cr2O6", "space_group": "I4/mmm", "property": "lattice thermal conductivity", "of": {"temperature_K": 600}, "method": {"name": "the phonons' Boltzmann equation with three-phonon, four-phonon and isotope scattering but none by electrons or spins, and wave-like tunnelling between branches, on forces from r²SCAN+U", "program": "The DFT code, phono3py 4.13 and FourPhonon 1.3, with our own scripts for the force constants", "known_error": "In our test of r²SCAN near 300 K on 7 crystals with such strongly damped phonons, it was typically a factor of 1.4 from the measured value, and mostly too low. None of those was a metal or a magnet, or held hydrogen."}, "notes": ["The crystal is taken as perfectly ordered, and any mixing of its elements on one kind of site, as in a solid solution, would usually lower the conductivity, and greatly if their masses differ widely.", "The conductivity is a mean over directions, for the perfect lattice as it is at 0 K, whether or not that survives to this temperature.", "The force constants were fitted to the forces in 42 randomly displaced supercells, without the long-range forces of Born charges, which need a gap.", "The forces are those of the antiferromagnetic state that was calculated, at 0 K. Heat that the spins carry is left out, and so is their scattering of phonons. That scattering would lower the lattice's part, above all where the spins are disordered.", "The strongest bonds set the cubic forces' share, which says little of a loosely held atom.", "The carriers' medians are weighted by the heat that each mode carries, and that of the free path needn't be the product of the other two. These medians follow whichever modes still carry the heat, so more scattering can raise them.", "Branches are counted from the lowest at each wavevector.", "The phonons' mesh has 726 wavevectors, and a listed mode's share of the heat is that of all its equivalent wavevectors together. The modes nearest Γ also stand for the longer waves that the mesh misses, so their shares, and those of the lowest frequencies, depend on the mesh. The four-phonon rates are sampled at random, so the lifetime and share of a mode that is scattered mostly that way can be far off.", "Tunnelling between branches is in the conductivity, and is left out of the shares of the heat and of the medians.", "An element's sites are numbered in the order in which the structure lists them.", "The heat capacity and the diffusivity too are the vibrations' alone.", "The supercells' electrons are smeared by 0.2 eV, which weakens any anomaly that comes from the Fermi surface.", "Wavevectors q are in the reciprocal axes of the conventional cell.", "The remaining notes are on the crystal's structure and ground state.", "r²SCAN+U can choose the wrong magnetic order, or give one to a crystal that really has none."], "caution": "Some of these results are doubtful; see the notes after them.", "structure": {"cell": {"a": 3.894, "c": 19.852}, "sites": [["Sr", "2a", 0, 0, 0], ["Sr", "4e", 0, 0, 0.1806], ["Cr", "4e", 0, 0, 0.3985], ["O", "4e", 0, 0, 0.3044], ["O", "8g", 0, 0.5, 0.0855]], "relaxed_in": "r²SCAN+U (U = 1 eV on Cr)", "starting_structure": "a calculated one from the Open Quantum Materials Database"}, "values": {"conductivity_W_per_m_K": 2.7, "conductivity_by_axis_W_per_m_K": {"a": 3.2, "b": 3.2, "c": 1.9}, "isotopically_pure_conductivity_W_per_m_K": 2.7, "conductivity_in_100_nm_grains_W_per_m_K": 2.4, "conductivity_by_axis_within_one_100_nm_grain_W_per_m_K": {"a": 2.8, "b": 2.8, "c": 1.5}, "frequency_below_which_heat_is_carried_in_100_nm_grains_cm-1": {"50%": 95, "90%": 398}, "percent_of_heat_by_the_lowest_three_branches_in_100_nm_grains": 50, "lattice_thermal_diffusivity_mm2_per_s": 0.96, "isochoric_heat_capacity_MJ_per_m3_K": 2.87, "heat_carriers": {"median_free_path_nm": 7.9, "median_speed_km_per_s": 3.2, "median_lifetime_ps": 2.2, "percent_of_heat_capacity_that_carries_half_the_heat": 1.2}, "frequency_below_which_heat_is_carried_cm-1": {"50%": 81, "90%": 375}, "percent_of_heat_by_frequency_cm-1": {"0 to 100": 59, "100 to 200": 13, "200 to 300": 10, "300 to 400": 10, "400 to 500": 2, "500 to 600": 5, "over 600": 2}, "percent_of_heat_by_branch": {"1": 22, "2": 18, "3": 17, "4": 3, "5": 4, "6": 0, "7 to 33": 35}, "modes_that_carry_the_most_heat": [{"branch": 3, "at": "q = (1/11, 0, 1/3)", "equivalent_wavevectors": 8, "frequency_cm-1": 59, "speed_km_per_s": 5.9, "lifetime_ps": 6.2, "percent_of_heat": 4.6}, {"branch": 3, "at": "q = (1/11, 0, 0)", "equivalent_wavevectors": 4, "frequency_cm-1": 51, "speed_km_per_s": 6.1, "lifetime_ps": 6.9, "percent_of_heat": 3.6}, {"branch": 3, "at": "q = (0, 0, 1/3)", "equivalent_wavevectors": 2, "frequency_cm-1": 35, "speed_km_per_s": 6.2, "lifetime_ps": 18, "percent_of_heat": 3.0}, {"branch": 1, "at": "q = (1/11, 0, 0)", "equivalent_wavevectors": 4, "frequency_cm-1": 26, "speed_km_per_s": 3.3, "lifetime_ps": 18, "percent_of_heat": 2.8}, {"branch": 1, "at": "q = (1/11, 0, 1/3)", "equivalent_wavevectors": 8, "frequency_cm-1": 36, "speed_km_per_s": 3.7, "lifetime_ps": 9.0, "percent_of_heat": 2.6}, {"branch": 2, "at": "q = (1/11, 0, 1/3)", "equivalent_wavevectors": 8, "frequency_cm-1": 38, "speed_km_per_s": 3.9, "lifetime_ps": 7.7, "percent_of_heat": 2.5}, {"branch": 1, "at": "q = (1/11, 1/11, 1/3)", "equivalent_wavevectors": 8, "frequency_cm-1": 45, "speed_km_per_s": 3.4, "lifetime_ps": 10, "percent_of_heat": 2.3}, {"branch": 2, "at": "q = (1/11, 0, 0)", "equivalent_wavevectors": 4, "frequency_cm-1": 33, "speed_km_per_s": 4.1, "lifetime_ps": 8.9, "percent_of_heat": 2.1}], "heat_capacity_weighted_anharmonic_linewidth_percent_of_frequency": 5.5, "that_linewidth_without_four_phonon_scattering_percent": 3.6, "cubic_forces_at_classical_thermal_displacements_percent_of_harmonic": 22, "four_phonon_percent_of_heat_carrying_phonons_scattering": 17, "tunnelling_percent_of_conductivity": 16}, "ground_state": {"method": "r²SCAN+U", "program": "dft", "energy_above_hull_meV_per_atom": 40, "magnetic_order": "antiferromagnetic", "kind_of_order_is_decided_in_this_method": false}, "notes_on_the_results": {"notes": ["In r²SCAN+U the crystal has no gap, or one of under 0.1 eV. Heat that electrons carry, which is most of a good metal's, is left out, and so is their scattering of phonons. In our test, InAs, InSb and black phosphorus, whose calculated gaps are under 0.1 eV, came within 13% of their measured conductivities. Cu, TiC and θ-TaN came within 15% of the lattice's part in published calculations that have that scattering, but W was 4 times as high. Al was about 2 to 3.5 times as high as published even without it. TiN, HfN, TaC and NbC, which were checked for their high values, were 4 to 9 times as high as published lattice parts.", "The conductivity would be 22% higher without four-phonon scattering, and 1% lower in the relaxation-time approximation.", "Our own correction for the longest sound waves, which phono3py's mesh samples poorly, gives 10% of the conductivity.", "The grains' walls are taken to scatter every phonon. The conductivity in grains includes 0.43 W/(m K) of tunnelling, which was calculated again with the walls' scattering added to the modes' widths. The values by axis within one grain include tunnelling.", "Tunnelling isn't calculated again for the mean values without four-phonon scattering and with one isotope of each element, but is held at 0.43 W/(m K).", "By the fitted force constants, the lowest optical mode at Γ is 88 cm⁻¹, moving the atoms mostly perpendicular to c, with 70% of its kinetic energy on Sr (70% on Sr2), 20% on Cr and 10% on O; and the lowest mode of the waves that double the cell, at the zone-boundary point q = (0, 0, 1), is 51 cm⁻¹, moving the atoms mostly perpendicular to c, with 58% of its kinetic energy on Sr (31% on Sr1 and 27% on Sr2), 25% on Cr and 17% on O (16% on O2). A mode can be low because its atoms are heavy, so these shares needn't show which atom is held most loosely.", "At 600 K its phonons are strongly damped. Heat then also shifts their frequencies, which is left out, and can change the value by a third or more.", "A separate calculation of its harmonic spectrum, by frozen waves, found no imaginary mode at its own wavevectors.", "The remaining notes are on the crystal's structure and ground state.", "Another structure of this formula, one from our own calculations in space group R-3c, lies 37 meV per atom below the crystal.", "The magnetic order is undecided, since the lowest states are too close to rank with confidence.", "The crystal comes out as a metal with its U, which suits insulators: a U favours moments, and an order of charges or orbitals that would open a gap can be missed."]}, "run_times": {"this_property": ["Drawing of randomly displaced supercells: 2 s on 4 vCPUs (AMD EPYC).", "r²SCAN+U single point, 46 runs (spin-polarised): from 99 s (66 atoms, 30 k-points) to 6.6 min (110 atoms, 32 k-points) on 16 vCPUs (AMD EPYC), summing to 2.7 h.", "phono3py and FourPhonon, phonon Boltzmann transport with three-phonon scattering and randomly sampled four-phonon processes, after a fit of force constants to given forces (11 atoms, 726 three-phonon q-points): 6.1 min on 16 vCPUs (AMD EPYC).", "Together these used 44 vCPU-hours."]}}